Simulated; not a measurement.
{"formula": "CeNi2", "space_group": "Fd-3m", "property": "Bader charges", "method": {"name": "r²SCAN, with Bader's analysis of the density", "program": "our DFT code", "known_error": "In our tests on over 100 crystals, our DFT code's and VASP's mean charges of an element differed by 0.01 e in the median, and by about 0.3 e at most, in perchlorates, where our DFT code's match a calculation with all the electrons."}, "notes": ["A Bader charge is not an oxidation state: in a salt it's usually smaller, and in an alloy it also counts how the atoms share the space.", "Our own script averages the atoms' charges, and gives any maximum of the density on a bond between two like atoms of a non-metal or metalloid to those atoms.", "Electrons between the atoms, as in an electride, count as an atom's unless the density has a maximum there.", "The remaining notes are on the crystal's structure and ground state.", "r²SCAN leaves the 4f electron of trivalent Ce at the Fermi level, which can make an insulator a metal. A partly filled 4f shell has several states in r²SCAN, and a calculation can end in one that is up to 0.1 eV per atom above the lowest."], "structure": {"origin_choice": 2, "cell": {"a": 7.122}, "sites": [["Ce", "8a", 0.125, 0.125, 0.125], ["Ni", "16d", 0.5, 0.5, 0.5]], "relaxed_in": "r²SCAN", "starting_structure": "a measured one from the Crystallography Open Database"}, "values": {"mean_charges_e": {"Ce": 1.07, "Ni": -0.53}, "mean_basin_volumes_Å3": {"Ce": 18.1, "Ni": 13.5}}, "ground_state": {"method": "r²SCAN", "program": "our DFT code", "energy_above_hull_meV_per_atom": 35, "magnetic_order": "none"}, "run_times": {"this_property": ["Our DFT code, r²SCAN single point with Bader charges (6 atoms, 1,024 k-points): 17 s on 4 vCPUs (AMD EPYC)."]}}